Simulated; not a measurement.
{"formula": "CuAlAsO", "space_group": "P4/nmm", "property": "electric field gradients and quadrupole couplings", "method": {"name": "r²SCAN", "program": "dft", "known_error": "In our tests on 74 crystals, 83 quadrupole couplings of various elements lay typically 10% from the measured ones, and within 25% four times in five, though small ones can be far off."}, "notes": ["The gradients are for atoms at rest. Vzz is the tensor's principal value of largest size. A coupling is the size of eQVzz/h, for the isotope's tabulated quadrupole moment Q (Stone, IAEA, INDC(NDS)-0833, 2021)."], "caution": "Some of these results are doubtful; see the notes after them.", "structure": {"origin_choice": 2, "cell": {"a": 3.447, "c": 9.11}, "sites": [["Cu", "2a", 0.75, 0.25, 0], ["Al", "2c", 0.25, 0.25, 0.4102], ["As", "2c", 0.25, 0.25, 0.8041], ["O", "2b", 0.75, 0.25, 0.5]], "relaxed_in": "r²SCAN", "starting_structure": "a calculated one from the Open Quantum Materials Database"}, "values": {"sites": {"Cu": {"Vzz_1e21_V_per_m2": 0.96, "asymmetry": 0.0, "Vzz_axis": "along c", "isotope": "63Cu", "quadrupole_coupling_size_MHz": 5.11, "highest_NQR_line_MHz": 2.56}, "Al": {"Vzz_1e21_V_per_m2": 2.29, "asymmetry": 0.0, "isotope": "27Al", "quadrupole_coupling_size_MHz": 8.13, "highest_NQR_line_MHz": 2.44}, "As": {"Vzz_1e21_V_per_m2": -12.4, "asymmetry": 0.0, "isotope": "75As", "quadrupole_coupling_size_MHz": 93.6, "highest_NQR_line_MHz": 46.8}, "O": {"Vzz_1e21_V_per_m2": 0.3, "asymmetry": 0.0, "isotope": "17O", "quadrupole_coupling_size_MHz": 0.185, "highest_NQR_line_MHz": 0.055}}}, "ground_state": {"method": "r²SCAN", "program": "dft", "energy_above_hull_meV_per_atom": 416, "magnetic_order": "none"}, "notes_on_the_results": {"notes": ["At Cu, a coarser mesh of k-points changes the gradient by 11%.", "By Löwdin's projections, Cu's d orbitals hold 9.73 electrons, and dxy + dx²−y² − (dxz + dyz)/2 − dz² is +0.03, with z along the axis of Vzz. These counts move charge from anions to cations, so they compare only between sites with like neighbours, and to about 0.03 electron. A positive imbalance makes Vzz more positive, but uneven p orbitals, which aren't counted, often outweigh it.", "At Al, As and O, a coarser mesh of k-points may change the gradient by up to a quarter, or by 0.04 × 10²¹ V/m² where it is small."]}, "run_times": {"this_property": ["r²SCAN single point with electric field gradients (8 atoms, 3,468 k-points): 10 s on 16 vCPUs (AMD EPYC).", "r²SCAN single point with electric field gradients (8 atoms, 1,620 k-points): 20 s on 4 vCPUs (AMD EPYC).", "r²SCAN single point (8 atoms, 784 k-points): 16 s on 4 vCPUs (AMD EPYC).", "Together these used 5.1 vCPU-minutes."]}}